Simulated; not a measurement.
{"formula": "Sr4SbAsO", "space_group": "I4mm", "property": "refractive index and optical absorption", "method": {"name": "r²SCAN+rVV10 by independent particles, moved to HSE06's gap, without excitons, local fields, phonons or spin–orbit coupling", "program": "dft", "known_error": "In our tests on 54 crystals with direct gaps over 1.2 eV, it missed the refractive index measured below the gap by 3% on average, while Abbe numbers were about a quarter too high, and absorption near the edge was often only half the measured."}, "notes": ["If p, d or f levels of Sb form a band edge, spin–orbit coupling mixes them, which can shrink the spread between polarisations.", "The onsets share the error of HSE06's gap. In our tests on 150 semiconductors to which it gave 1 to 4 eV, HSE06 missed the measured gap by 0.3 eV on average, and was up to about 1 eV too narrow in ionic ones.", "Coordinates of k are in the reciprocal axes of the conventional cell.", "The remaining notes are on the crystal's structure and ground state.", "The gap in r²SCAN+rVV10 is typically 20 to 30% too narrow, by our tests.", "With spin–orbit coupling a gap in r²SCAN+rVV10 is usually too narrow, so it needn't be nearer the real one than the gap without."], "caution": "Some of these results are doubtful; see the notes after them.", "values": {"refractive_index_at_long_wavelengths": 2.63, "electronic_permittivity": 6.91, "refractive_index_at_589_nm": 3.06, "refractive_index_at_589_nm_by_polarisation": {"across c": 3.11, "along c": 2.96}, "birefringence_at_long_wavelengths": 0.05, "birefringence_at_589_nm": 0.147, "abbe_number": null, "onset_of_direct_absorption_at_1_per_μm_eV": 1.81, "onset_above_band_gap_eV": 0.07, "onset_of_direct_absorption_at_10_per_μm_eV": 2.64, "direct_absorption_at_589_nm_per_μm": 4.7, "efficiency_of_an_ideal_solar_cell_0.5_μm_thick_by_direct_absorption_percent": 25.2}, "structure": {"cell": {"a": 4.871, "c": 17.063}, "sites": [["Sr", "2a", 0, 0, 0], ["Sr", "2a", 0, 0, 0.3498], ["Sr", "4b", 0, 0.5, 0.1608], ["Sb", "2a", 0, 0, 0.8039], ["As", "2a", 0, 0, 0.5317], ["O", "2a", 0, 0, 0.1465]], "relaxed_in": "r²SCAN+rVV10", "starting_structure": "a calculated one, made by putting other elements into a structure from the Materials Project or the Crystallography Open Database and relaxing it with the learned potential PET-OMat"}, "ground_state": {"method": "r²SCAN+rVV10", "program": "dft", "energy_above_hull_meV_per_atom": 0, "magnetic_order": "none"}, "notes_on_the_results": {"notes": ["Every transition is moved up by 0.29 eV, which makes the least direct gap 1.80 eV, as in HSE06. The band gap in HSE06 is 1.74 eV, and without phonons nothing is absorbed between the two.", "The transition across r²SCAN+rVV10's least direct gap, at the zone-boundary point k = (0, 0, 1), is allowed: its Kane energy 2|p|²/m is 4.05 eV, as a mean over polarisations (6.1 across c and 0.00 along c). That is summed over the 2 transitions within about 0.03 eV of the lowest.", "Some polarisation reaches 1 per μm at 1.80 eV, and at 2.42 eV all of them do, a spread of 0.61 eV. By axis, it is first reached at 1.80 eV across c and 2.42 eV along c.", "Up to 9 eV, the mean ε₂, smoothed, has a peak of 13 at 3.6 eV.", "Light of 589 nm lies above the direct gap, so the index there is the real part of a complex one, which we haven't tested and which can change fast with the wavelength. The mean index rises by 0.1846 from 656 to 486 nm, for an Abbe number of 11.2, which doesn't count, since the crystal absorbs at or near those wavelengths.", "Sunlight (AM1.5G) offers 21.4 mA/cm² above the band gap of 1.74 eV, of which a film 500 nm thick on a mirror, with no reflection at its front, absorbs 19.0 by direct transitions. With only the radiative loss of a perfect absorber with that gap, a film's efficiency would be 25.2%.", "Spin–orbit coupling, which is left out, narrows the least direct gap by 0.16 eV, and may move the onsets by as much. The absorption at 589 nm could then be much stronger."]}, "run_times": {"this_property": ["HSE06 single point (7 atoms, 72 k-points): 19 s on 16 vCPUs (Intel Xeon).", "r²SCAN+rVV10 single point with independent-particle optics, 2 runs (7 atoms, 100 k-points): 23 s (1 k-point for the optics, 34 empty bands) and 2.1 min (57 empty bands) on 4 vCPUs (AMD EPYC).", "Together these used 15 vCPU-minutes."]}}